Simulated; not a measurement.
{"formula": "TaVMoFe", "space_group": "F-43m", "property": "magnetocrystalline anisotropy and orbital moments", "method": {"name": "r²SCAN with spin–orbit coupling, by second variation with a local stand-in for r²SCAN's exchange–correlation kernel in the spins' response", "program": "dft", "known_error": "We haven't tested its orbital moments against measurements."}, "notes": ["Orbital moments are means over a site's atoms, within atomic spheres, in second variation, and positive where parallel to the atom's spin.", "The finest k-mesh has 729 points, with 45 empty bands and a smearing of 0.1 eV.", "The remaining notes are on the crystal's structure and ground state.", "r²SCAN puts the magnetic metals Cr, Fe and Co too low in energy beside many of their compounds, so one that has been made can seem unstable, most of all where that element is among its competing phases.", "r²SCAN can give a metal moments that are too large, or that the real one lacks, and can choose the wrong order."], "values": {"anisotropy_constant_MJ_per_m3": null, "spin_magnetisation_T": 0.14, "orbital_moments_μB": {"spins along a": {"Ta": -0.023, "V": -0.052, "Fe": 0.061}}}, "structure": {"cell": {"a": 6.161}, "sites": [["Ta", "4a", 0, 0, 0], ["V", "4b", 0.5, 0.5, 0.5], ["Mo", "4c", 0.25, 0.25, 0.25], ["Fe", "4d", 0.75, 0.75, 0.75]], "relaxed_in": "r²SCAN", "starting_structure": "a calculated one from the Alexandria database"}, "ground_state": {"method": "r²SCAN", "program": "dft", "energy_above_hull_meV_per_atom": 131, "magnetic_order": "ferrimagnetic"}, "notes_on_the_results": {"notes": ["In the calculated order, spins are opposed in all of the Fe–V pairs at 2.67 Å. The real crystal's pattern can be another.", "Spin–orbit coupling is added to the collinear state by second variation. In r²SCAN the spin moments within atomic spheres are Ta −0.29, V −1.12, Mo 0.34, Fe 2.24 μB.", "The crystal and its order are cubic, so to second order in the coupling no direction is favoured. The fourth-order constant that is left isn't calculated. In a metal it is usually some hundredths of a MJ/m³, but can be much more where an atom has a large orbital moment."]}, "run_times": {"this_property": ["r²SCAN single point with force-theorem magnetic anisotropy (4 atoms, 9×9×9 k-mesh, spin-polarised): 47 s on 4 vCPUs (Intel Xeon)."]}}